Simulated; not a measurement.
{"conductor": "NbAs (TaAs type)", "space_group": "I4_1md (109)", "shape": "a free-standing (112) film whose faces are the two unlike sides of one cut, with the upper ending in Nb", "atoms_in_the_bare_cut's_repeat": "Nb6As6", "nominal_thickness_nm_at_r²SCAN's_lattice": 0.68, "series": ["The (112) films of NbAs (TaAs type) whose faces are the two unlike sides of one cut, with the upper ending in Nb", "Conductors' bare films of about 0.7 nm in thickness"], "about": "The ballistic conductance counts the channels that are open along the current, with the atoms at rest. It's the most that this perfect periodic structure could pass, with ideal contacts, and isn't a resistivity: a real line conducts far less once it's longer than a mean free path, and roughness can scatter its surface's states most.", "method": "Plane-wave PAW DFT in VASP, in r²SCAN, PBEsol and RPBE, at 450 eV, with the datasets As and Nb_pv, about 15 Å of vacuum and no dipole correction. The structure is r²SCAN's, and in PBEsol and RPBE it's scaled evenly to that method's own bulk volume, without being relaxed again. The self-consistent run, which gives the work function, has a Gaussian smearing of 0.06 eV, and k-points that span 60 Å or more. In its fixed potential we took the bands and their slopes at 108 k-points in r²SCAN. Our own script then continued each level linearly across its cell of that mesh, found the chemical potential at 300 K, and averaged the number of open channels over the electrons' energies. The bulk's values are calculated likewise, along the same direction, with our tests' finer mesh and shorter step, which may still leave them a few per cent too high. The nominal thickness is that of a layer that holds the conductor's atoms at the bulk's mean volume for an atom. The excess energy is at 0 K, over as much of the bulk crystal as its atoms make. 1 fΩ m² is 10⁻¹⁵ Ω m², and one quantum is 77.5 µS.", "structure_found_by": "It's a flat cut through the crystal. It keeps r²SCAN's bulk lattice along its plane, in the shortest repeat. PBEsol relaxed all its atoms, both as cut and from a shaken start with no symmetry. The shaken one ended no lower, to within 5 meV, so r²SCAN then relaxed the other. Longer repeats and other packings weren't searched, so it needn't be the lowest form, and a real film might reconstruct or break up. r²SCAN's relaxation has 0.1 eV of smearing, and k-points that span 40 Å or more. With those it also tried a start with parallel moments and one with mixed signs. The cell is 0.250 eV lower with moments, so it was relaxed again with them, and the other methods start from those. Each method's final run also started from larger moments, whose state is taken, with no further relaxation, if it's over 3 meV lower. Another magnetic order may be lower still.", "tests": "Our sums gave free electrons' exact conductance within 1% in one, two and three dimensions, but they can miscount at a node or a small gap, usually upwards, unless the mesh there is very fine. Several metals' bulk conductances are within about 1% of those that a second code, our DFT code, gave by another method, and CoSi's and CuAl2's within 3%. A finer mesh moved most tested bulks' by at most about 1%. In seven films, of Cu, Ru, Mo, NiAl, MoP, CoSi and NbAs, a cutoff of 600 eV, 5 Å more vacuum, denser k-points or a finer mesh for the bands moved r²SCAN's conductance by at most 1.1%, its excess energy by 0.4% and its work function by 0.03 eV (0.7%). ", "lab_check": "The conductance hasn't been checked against measurements. The work functions missed our check, on 24 clean faces of ten elements, in films of 1.5 nm or more, against Derry, Kern and Worth's recommended values (as arXiv:1902.07811 quotes them). On average r²SCAN's were 0.28 eV (5.9%) off, PBEsol's 0.20 eV (4.2%) and RPBE's 0.41 eV (8.7%), mostly too low, where our mark was 5%. Their changes between faces were 38 to 43% off, against a mark of 35%, though about 89% had the right sign.", "doubts": ["Some of these results are doubtful; see the notes after them."], "results": {"r²SCAN": {"ballistic_conductance_along": {"[1-10]": {"in_quanta_of_2e2_over_h_per_nm_of_width": 0.231, "per_area_of_the_cross_section_per_fOhm_m2": 0.0263, "the_bulk's_per_fOhm_m2": 0.0521, "over_the_bulk's": 0.504, "quanta_with_the_chemical_potential_shifted_by_eV": {"-0.2": 1.83, "-0.1": 0.961, "+0.1": 0.885, "+0.2": 1.58}, "percent_in_the_up_spin": 92, "conductivity_over_the_bulk's_if_all_states_had_one_lifetime": 0.115}, "[11-1]": {"in_quanta_of_2e2_over_h_per_nm_of_width": 0.377, "per_area_of_the_cross_section_per_fOhm_m2": 0.043, "the_bulk's_per_fOhm_m2": 0.0291, "over_the_bulk's": 1.48, "quanta_with_the_chemical_potential_shifted_by_eV": {"-0.2": 2.01, "-0.1": 1.39, "+0.1": 1.28, "+0.2": 2.06}, "percent_in_the_up_spin": 94, "conductivity_over_the_bulk's_if_all_states_had_one_lifetime": 0.889}}, "density_of_states_at_the_chemical_potential_per_eV_and_atom_of_the_conductor": 0.11, "the_bulk's_density_of_states": 0.0445, "mean_of_the_two_faces'_work_functions_eV": 4.2, "excess_energy_eV_per_atom": 0.596, "excess_energy_per_nominal_surface_J_m2": 1.83, "moments_in_the_atoms'_spheres_muB": {"least": -0.06, "most": 0.94, "sum": 3.14}}, "PBEsol": {"lengths_scaled_by": 0.9915, "ballistic_conductance_along": {"[1-10]": {"in_quanta_of_2e2_over_h_per_nm_of_width": 3.56, "per_area_of_the_cross_section_per_fOhm_m2": 0.409, "the_bulk's_per_fOhm_m2": 0.0565, "over_the_bulk's": 7.24, "quanta_with_the_chemical_potential_shifted_by_eV": {"-0.2": 1.96, "-0.1": 2.89, "+0.1": 3.52, "+0.2": 2.68}, "percent_in_the_up_spin": 51, "conductivity_over_the_bulk's_if_all_states_had_one_lifetime": 2.48}, "[11-1]": {"in_quanta_of_2e2_over_h_per_nm_of_width": 3.65, "per_area_of_the_cross_section_per_fOhm_m2": 0.42, "the_bulk's_per_fOhm_m2": 0.0316, "over_the_bulk's": 13.3, "quanta_with_the_chemical_potential_shifted_by_eV": {"-0.2": 1.85, "-0.1": 2.62, "+0.1": 3.47, "+0.2": 2.32}, "percent_in_the_up_spin": 46, "conductivity_over_the_bulk's_if_all_states_had_one_lifetime": 7.28}}, "density_of_states_at_the_chemical_potential_per_eV_and_atom_of_the_conductor": 1.08, "the_bulk's_density_of_states": 0.0483, "mean_of_the_two_faces'_work_functions_eV": 4.22, "excess_energy_eV_per_atom": 0.669, "excess_energy_per_nominal_surface_J_m2": 2.09, "moments_in_the_atoms'_spheres_muB": {"least": 0.0, "most": 0.41, "sum": 1.4}}, "RPBE": {"lengths_scaled_by": 1.0074, "ballistic_conductance_along": {"[1-10]": {"in_quanta_of_2e2_over_h_per_nm_of_width": 0.84, "per_area_of_the_cross_section_per_fOhm_m2": 0.0951, "the_bulk's_per_fOhm_m2": 0.0556, "over_the_bulk's": 1.71, "quanta_with_the_chemical_potential_shifted_by_eV": {"-0.2": 1.85, "-0.1": 1.5, "+0.1": 1.71, "+0.2": 2.56}, "percent_in_the_up_spin": 61, "conductivity_over_the_bulk's_if_all_states_had_one_lifetime": 0.405}, "[11-1]": {"in_quanta_of_2e2_over_h_per_nm_of_width": 1.17, "per_area_of_the_cross_section_per_fOhm_m2": 0.133, "the_bulk's_per_fOhm_m2": 0.0312, "over_the_bulk's": 4.26, "quanta_with_the_chemical_potential_shifted_by_eV": {"-0.2": 1.86, "-0.1": 1.73, "+0.1": 2.14, "+0.2": 3.09}, "percent_in_the_up_spin": 67, "conductivity_over_the_bulk's_if_all_states_had_one_lifetime": 2.23}}, "density_of_states_at_the_chemical_potential_per_eV_and_atom_of_the_conductor": 0.432, "the_bulk's_density_of_states": 0.0529, "mean_of_the_two_faces'_work_functions_eV": 4.01, "excess_energy_eV_per_atom": 0.523, "excess_energy_per_nominal_surface_J_m2": 1.58, "moments_in_the_atoms'_spheres_muB": {"least": -0.02, "most": 0.83, "sum": 2.9}}, "PBEsol+SOC": {"no_result": "It's magnetic in PBEsol, and we added spin–orbit coupling only where there are no moments."}}, "agreement_on_the_conductance_per_area": {"[1-10]": {"range_across_methods_as_percent_of_their_mean": 216, "it_is": "above the bulk's in some methods, and below it in others"}, "[11-1]": {"range_across_methods_as_percent_of_their_mean": 190, "it_is": "above the bulk's in every method"}}, "inside_the_film": {"about": "In r²SCAN. The shares of the conductance along [1-10] weigh each state by its projections on the atoms' spheres, which favour d orbitals.", "layers": 6, "spacings_of_the_top_layers_in_the_bulk_and_here_A": [[0.372, -0.045], [1.893, 2.073], [0.372, 0.451]], "percent_of_the_conductance_by_layer_from_the_top": [["Nb2", 52.0], ["As2", 4.4], ["Nb2", 19.6], ["As2", 2.0], ["Nb2", 20.0], ["As2", 2.2]]}, "structure_in_r²SCAN": {"repeat_A": [[4.9062, 0.0, 0.0], [0.0, 6.3826, 0.0]], "currents'_directions": {"[1-10]": [1.0, 0.0, 0.0], "[11-1]": [0.0, -1.0, 0.0]}, "atoms_A": [["As", 3.796, 2.164, 7.396], ["As", 2.336, 5.356, 7.396], ["Nb", 1.322, 1.287, 7.967], ["Nb", -0.096, 4.479, 7.967], ["As", 1.242, 3.174, 9.721], ["As", -0.016, -0.018, 9.721], ["Nb", 3.682, 2.275, 10.172], ["Nb", 2.451, 5.466, 10.172], ["As", 3.67, 4.115, 12.245], ["As", 2.463, 0.924, 12.245], ["Nb", 1.204, 3.217, 12.199], ["Nb", 0.023, 0.026, 12.199]], "their_moments_muB": [-0.04, -0.04, 0.78, 0.78, -0.03, -0.03, -0.06, -0.06, -0.03, -0.03, 0.94, 0.94]}, "notes_on_the_results": {"doubts": ["It has moments in r²SCAN, unlike the bulk in these runs. r²SCAN tends to overestimate a metal's moments, so they may be too large or spurious.", "The methods differ by over half on the largest moment, which is part of their spread.", "In r²SCAN it has a gap, so only thermal carriers conduct, and their number is very unsure, as these functionals usually underestimate gaps. The work function is then counted from within that gap.", "In RPBE the conductance changes by over half within 0.1 eV of the chemical potential, so a small error in the levels would move it much."]}, "run_times": ["r²SCAN relaxation of a bulk crystal, in VASP, 2 runs (4 atoms): 49 to 277 s each on 16 vCPUs (AMD EPYC).", "r²SCAN bands of a bulk crystal, in VASP (4 atoms): 8,225 s on 32 vCPUs (AMD EPYC).", "PBEsol relaxation of a bulk crystal, in VASP, 2 runs (4 atoms): 22 to 97 s each on 16 vCPUs (AMD EPYC, Intel Xeon).", "PBEsol bands of a bulk crystal, in VASP (4 atoms): 2,937 s on 32 vCPUs (AMD EPYC).", "RPBE relaxation of a bulk crystal, in VASP, 2 runs (4 atoms): 27 to 112 s each on 16 vCPUs (AMD EPYC, Intel Xeon).", "RPBE bands of a bulk crystal, in VASP (4 atoms): 5,113 s on 32 vCPUs (AMD EPYC).", "PBEsol bands with spin–orbit coupling of a bulk crystal, in VASP (4 atoms): 16,429 s on 32 vCPUs (AMD EPYC).", "PBEsol relaxation of a film, in VASP, 2 runs (12 atoms): 839 to 1,300 s each on 16 vCPUs (Intel Xeon).", "r²SCAN relaxation of a film, in VASP, 2 runs (12 atoms): 1,527 to 3,307 s each on 16 vCPUs (AMD EPYC, Intel Xeon).", "r²SCAN single point of a film, in VASP, 3 runs (12 atoms): 860 to 1,317 s each on 16 vCPUs (AMD EPYC, Intel Xeon).", "r²SCAN bands of a film, in VASP (12 atoms): 5,995 s on 16 vCPUs (AMD EPYC).", "r²SCAN single point of a bulk crystal, in VASP (4 atoms): 578 s on 16 vCPUs (AMD EPYC).", "PBEsol bands of a film, in VASP (12 atoms): 2,279 s on 16 vCPUs (AMD EPYC).", "PBEsol single point of a film, in VASP (12 atoms): 653 s on 16 vCPUs (Intel Xeon).", "PBEsol single point of a bulk crystal, in VASP (4 atoms): 184 s on 16 vCPUs (AMD EPYC).", "RPBE bands of a film, in VASP (12 atoms): 2,090 s on 16 vCPUs (AMD EPYC).", "RPBE single point of a film, in VASP (12 atoms): 535 s on 16 vCPUs (AMD EPYC).", "RPBE single point of a bulk crystal, in VASP (4 atoms): 265 s on 16 vCPUs (AMD EPYC)."]}